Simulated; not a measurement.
{"material": "amorphous Fe₆₉P₂₄B₇", "nominal_atomic_percent": {"B": 7.0, "Fe": 69.0, "P": 24.0}, "how_its_cells_were_made": "The learned potential PET-OMat-S 1.0 cooled 4 melts of about 100 atoms (starting temperature 2100 to 2400 K) at 58 to 67 K/ps, with its pressure corrected to DFT's, to 45% of their starting temperature, and then to 300 K in a few ps. VASP, in r²SCAN at one k-point, with collinear spin from a ferromagnetic start, then relaxed each glass's atoms and volume at 0 K. So fast a quench leaves more disorder than a real glass has, and the composition may really crystallise or unmix.", "cell": "Number 2 of 4. One cell's values scatter about the glass's.", "atoms_in_the_cell": {"B": 7, "Fe": 71, "P": 25}, "structure": {"method": "A learned potential's quench, relaxed in r²SCAN by VASP.", "cubic_cell_side_angstrom": 10.513, "positions_angstrom": {"B": [[6.55, 9.64, 5.11], [3.01, 3.26, 4.31], [10.45, 5.45, 2.7], [3.71, 7.66, 8.48], [5.49, 8.4, 5.96], [3.01, 3.77, 2.4], [6.25, 5.71, 8.55]], "Fe": [[7.91, 6.43, 7.83], [0.11, 9.84, 2.99], [4.4, 2.67, 7.56], [6.56, 4.13, 7.33], [8.04, 0.44, 0.34], [8.51, 6.18, 3.0], [0.39, 4.02, 7.47], [4.42, 1.84, 5.16], [10.17, 6.5, 6.51], [1.67, 3.11, 0.79], [1.03, 6.69, 3.8], [6.4, 1.29, 8.79], [7.82, 4.57, 9.72], [5.98, 6.26, 6.29], [4.3, 2.7, 1.1], [5.51, 3.8, 9.64], [2.12, 9.04, 4.23], [0.81, 9.06, 7.1], [9.15, 10.13, 8.7], [4.74, 8.29, 2.17], [1.87, 2.43, 8.8], [2.54, 0.59, 0.01], [4.59, 5.5, 1.91], [8.37, 9.83, 4.43], [4.6, 9.79, 4.42], [1.77, 5.6, 1.6], [2.28, 8.83, 9.29], [8.59, 2.8, 6.31], [1.9, 8.51, 1.55], [6.56, 7.75, 4.17], [5.37, 0.49, 0.74], [1.26, 1.21, 4.21], [9.65, 7.92, 4.48], [8.37, 8.64, 2.2], [3.22, 10.41, 2.46], [4.93, 3.42, 3.35], [9.67, 4.82, 4.65], [10.46, 1.49, 10.15], [0.07, 1.24, 7.06], [6.4, 8.73, 0.22], [8.11, 0.44, 6.59], [7.63, 8.47, 6.53], [4.25, 5.6, 8.39], [3.12, 5.2, 3.79], [4.63, 9.82, 9.01], [1.69, 4.94, 9.61], [3.42, 6.96, 10.44], [7.18, 4.0, 4.64], [8.6, 2.29, 8.76], [5.74, 6.3, 10.41], [0.12, 9.83, 0.55], [9.95, 6.07, 9.17], [9.79, 4.73, 0.97], [4.06, 7.29, 4.81], [10.23, 7.29, 1.49], [1.68, 5.0, 5.63], [9.21, 1.86, 4.23], [1.93, 6.64, 7.92], [6.97, 4.57, 1.55], [7.11, 2.16, 2.31], [6.44, 9.95, 2.74], [1.04, 3.69, 3.24], [5.47, 10.4, 6.76], [2.27, 2.45, 6.07], [3.47, 8.71, 6.76], [4.28, 4.36, 5.85], [2.89, 0.48, 7.81], [9.88, 2.03, 1.88], [5.69, 7.78, 8.14], [8.12, 6.67, 0.38], [6.69, 1.19, 4.58]], "P": [[5.03, 1.25, 2.94], [6.94, 9.65, 8.45], [6.35, 2.1, 6.56], [8.79, 4.51, 7.68], [3.6, 4.66, 0.08], [7.14, 2.56, 0.1], [6.55, 6.94, 2.0], [8.11, 6.35, 5.38], [5.38, 5.48, 4.16], [10.32, 10.2, 5.33], [1.71, 7.39, 5.82], [2.9, 0.22, 5.6], [3.03, 7.11, 2.76], [0.93, 0.03, 8.85], [8.78, 8.73, 10.44], [10.34, 3.64, 9.66], [2.67, 4.26, 7.57], [1.32, 1.03, 1.83], [3.82, 9.24, 0.46], [1.14, 7.12, 10.23], [8.52, 0.41, 2.55], [4.24, 1.65, 9.51], [9.5, 8.0, 8.02], [8.75, 3.79, 2.79], [0.24, 3.01, 5.44]]}}, "density": {"method": "The volume that VASP's r²SCAN gave after the learned potential's quench.", "known_error": "Against 31 measured amorphous metals it was 3% high on average, and its root-mean-square error in a change was 9%.", "g_per_cm3": 6.88}}